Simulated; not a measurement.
{"formula": "Y3Pt2Zn4", "space_group": "C2/m", "property": "Bader charges", "method": {"name": "r²SCAN, with Bader's analysis of the density", "program": "our DFT code", "known_error": "In our tests on over 100 crystals, our DFT code's and VASP's mean charges of an element differed by 0.01 e in the median, and by about 0.3 e at most, in perchlorates, where our DFT code's match a calculation with all the electrons."}, "notes": ["Sites are numbered by element in the order of the structure's list, and are given only where an element's atoms differ by 0.05 e or more.", "A Bader charge is not an oxidation state: in a salt it's usually smaller, and in an alloy it also counts how the atoms share the space.", "Our own script averages the atoms' charges, and gives any maximum of the density on a bond between two like atoms of a non-metal or metalloid to those atoms.", "Electrons between the atoms, as in an electride, count as an atom's unless the density has a maximum there.", "The values leave out spin–orbit coupling."], "values": {"mean_charges_e": {"Y": 1.73, "Pt": -1.82, "Zn": -0.39}, "charges_of_unlike_sites_e": {"Zn1": -0.33, "Zn2": -0.45}, "mean_basin_volumes_Å3": {"Y": 15.4, "Pt": 28.4, "Zn": 18.7}}, "structure": {"cell": {"a": 10.578, "b": 4.375, "c": 8.388, "beta": 113.84}, "sites": [["Y", "2a", 0, 0, 0], ["Y", "4i", 0.3189, 0, 0.3511], ["Pt", "4i", 0.4004, 0, 0.7335], ["Zn", "4i", 0.0339, 0, 0.374], ["Zn", "4i", 0.2821, 0, 0.9517]], "relaxed_in": "r²SCAN", "starting_structure": "a calculated one from the Alexandria database"}, "ground_state": {"method": "r²SCAN", "program": "our DFT code", "energy_above_hull_meV_per_atom": 41, "magnetic_order": "none"}, "run_times": {"this_property": ["Our DFT code, r²SCAN single point with Bader charges (9 atoms, 525 k-points): 15 s on 16 vCPUs (AMD EPYC)."]}}